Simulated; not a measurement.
{"formula": "FePt3", "space_group": "Pmmn", "property": "magnetocrystalline anisotropy and orbital moments", "method": {"name": "r²SCAN with spin–orbit coupling, in the projected form, by second variation, summed by tetrahedra", "program": "dft", "known_error": "On 20 ferromagnetic metals in our tests, given their measured structures and orders, it had the measured easy direction for 16 and the anisotropy constant within a factor of two for 10, but another order can reverse its sign. r²SCAN has no unique form for spins that can tilt. On 60 random magnets with small cells, in the DFT code but with smearing, older PAW data and coarser k-meshes, the spin–orbit part in its multicollinear form, which we trust less, differed from the projected form's by a median of 21%, and had the other sign for 6. In the projected form, second variation came within 10% of self-consistent runs for 56 of the 58 of those that had both."}, "notes": ["The anisotropy field is 2K/M, the magnetic hardness is √(K/μ₀M²), and the bound on the energy product is for a coercivity as large as that field.", "With so heavy an element, second variation can be a third off a self-consistent result.", "The anisotropy is for 0 K, and includes the dipolar energy. We haven't tested the orbital moments against measurements.", "An element's sites are numbered as they come in the structure.", "The remaining notes are on the crystal's structure and ground state.", "r²SCAN puts the magnetic metals Cr, Fe and Co too low in energy beside many of their compounds, so one that has been made can seem unstable, most of all where that element is among its competing phases.", "r²SCAN can give a metal moments that are too large, or that the real one lacks, and can choose the wrong order."], "structure": {"origin_choice": 2, "cell": {"a": 4.465, "b": 5.519, "c": 4.777}, "sites": [["Fe", "2a", 0.25, 0.25, 0.17], ["Pt", "2b", 0.25, 0.75, 0.1643], ["Pt", "4e", 0.25, 0.0036, 0.6697]], "relaxed_in": "r²SCAN", "starting_structure": "a calculated one from the Alexandria database"}, "values": {"anisotropy_constant_MJ_per_m3": 2.43, "anisotropy_energy_meV_per_magnetic_atom": 0.89, "easy_axis": "a", "hard_axis": "c", "direction_is_clear_of_the_k_point_error": true, "anisotropy_field_T": 6.8, "magnetic_hardness_parameter": 1.94, "bound_on_the_energy_product_kJ_per_m3": 161, "spin_magnetisation_T": 0.9, "orbital_moments_μB": {"spins along a": {"Fe": 0.091, "Pt1": 0.067, "Pt2": 0.085}, "spins along b": {"Fe": 0.084, "Pt1": 0.058, "Pt2": 0.081}}}, "measured": ["Measured on FePt3 (chemically disordered, Fm-3m): magnetic anisotropy constant 0.006 MJ/m³ (film, uniaxial Ku, disordered by ion irradiation).", "Measured on Fe0.25Pt0.75 (alloy, Fm-3m): saturation moment per atom 0.94 μB (4.2 K, magnetization).", "Measured on Pt3Fe (disordered, Fm-3m): saturation moment per atom 1 μB (disordered by plastic deformation, 24.9 at.% Fe).", "Measured on FePt3 (disordered fcc, Fm-3m): saturation moment per atom 1 μB (disordered by cold working, low temperature)."], "ground_state": {"method": "r²SCAN", "program": "dft", "energy_above_hull_meV_per_atom": 64, "magnetic_order": "ferromagnetic"}, "notes_on_the_results": {"notes": ["Spin–orbit coupling is added to the collinear state by second variation. In r²SCAN the spin moments within atomic spheres are Fe 3.50, Pt1 0.38, Pt2 0.43 μB. The magnetic atoms are taken to be those of Fe.", "The easiest direction is a. Spins along b cost 0.89 meV per magnetic atom more, and along c, the hardest, 4.77. The barrier between the first two is K = 2.43 MJ/m³, to within about 0.18 from the k-points and how they are summed.", "In meV per magnetic atom, the energy along b less that along a is made of +0.89 from spin–orbit coupling in second variation with smearing, +0.01 from removing the smearing and +0.00 from the dipolar fields between the atoms (without a sample's shape). Half the change in each element's spin–orbit energy is Fe +0.09, Pt +0.05. That splits what two elements cause together equally between them, and would add up to the first part if second order were exact. Here the shares add up to +0.14, which is far from it, so they are at best a rough guide to which element causes the anisotropy.", "Orbital moments are means over a site's atoms, projected on orthogonalised (Löwdin) atomic orbitals, in second variation, and positive where parallel to the atom's spin.", "The dipolar part is summed over the spin density of the run without spin–orbit coupling. It leaves out each atom's field on itself, taking an atom to be all the points that lie nearest to it.", "In its projected form, r²SCAN sees the spin density only along the direction that is being tested, so a tilt of the spins away from that direction has no exchange field.", "The finest k-mesh has 12,150 points. The directions' energies are summed on it by tetrahedra, which have no smearing but converge more slowly with the k-mesh. The density, the spin and orbital moments and the elements' shares have a Gaussian smearing of 0.1 eV. The PAW data and the cutoff, of 627 eV, are the defaults of the DFT code.", "The remaining notes are on the crystal's structure and ground state.", "The crystal lies 64 meV per atom above another structure of this formula, a measured one (COD 9013737) in space group Pm-3m."]}, "run_times": {"this_property": ["r²SCAN single point (8 atoms, 450 k-points, spin-polarised): 31 s on 8 vCPUs (Intel Xeon).", "NumPy and SciPy, dipolar sum over the spin density: 3 s on 8 vCPUs (Intel Xeon).", "r²SCAN single point with force-theorem magnetic anisotropy, continued from the converged state, 2 runs (8 atoms, 450 k-points, spin-polarised): 5.5 min (3,600-point k-mesh for the non-self-consistent bands) and 11 min (12,150-point k-mesh for the non-self-consistent bands) on 8 vCPUs (Intel Xeon).", "Together these used 2.3 vCPU-hours."]}}